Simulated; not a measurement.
{"material": "amorphous SiO₂/largely crystalline HfO₂ with an oxide layer of 50% Al and 50% Tm", "family": "dipole layers between amorphous silica and largely crystalline hafnia", "design": {"dopant": "Tm", "codopant": "Al", "share": 50}, "added_cations_1e14_per_cm2": {"Al": 3.63, "Tm": 3.63}, "method": "Learned potentials made this structure. NEP89 quenched the two films, and PET-MAD relaxed them, and then, with every mass set to 25 u, melted the middle of the stack at 5000 K, held it at 3200 K for 4.5 ps, cooled it to 1400 K in 9 ps and then to 100 K, and relaxed it. r²SCAN in our DFT code at 500 eV (PAW, Γ point, dipole correction) then relaxed it for up to 12 steps, towards 0.12 eV/Å. Atoms tagged 0 stayed where the potentials put them, and those tagged 2 moved as one body. The undoped stacks' and crystalline oxides' values were calculated beforehand in our DFT code, with the same PAW files. A threshold shift is the vacuum step of a blank, which is the same stack with a layer of HfO₂, less this stack's. The learned potential is poor for open 4f shells, so it melted Lu in place of Tm, and only the DFT relaxation tells the two apart. There Tm is trivalent, with its 4f electrons held in the core, so their levels are left out of the gap.", "check_against_measurements": "This method missed its check: for six elements, differences between mean shifts were 0.32 V off, where 0.25 was allowed and predicting no change gives 0.44. That supports a large change's direction, and not its size. The other quantities are unchecked. Measured with Al alone, in other stacks: +40 mV for each 10¹⁴/cm² (Suarez-Segovia et al., IEEE Electron Device Letters), and +0.12 V for 0.56 nm of its oxide (Zheng et al., IEEE Transactions on Electron Devices, 2022). No measured shift was compared for Tm.", "limits": "There is no silicon channel, gate metal or fixed charge, and the layer was put at the interface by hand. The potentials have no explicit long-range electrostatics. PET-MAD's energies favour large dipoles more than r²SCAN's do, so it probably exaggerates differences between layers. The slab's free faces can set its gap. The melt's height is fixed by an assumed volume for each oxide, which the added thickness mostly repeats.", "note": "This is one small glass. Its step scatters from glass to glass by 0.6 to 1.2 V, depending on the layer, so only the mean of many is a prediction. A state's shares are as our DFT code divides it among the atoms, and another division would give other shares.", "caution": "Some of these results are doubtful; see the notes after them.", "zero_of_the_shifts": "The blank only adds HfO₂ to HfO₂, which should shift nothing, yet its vacuum step lies 0.26 ± 0.05 V from that of the stack with no layer, for an unknown cause. So the zero of these shifts is unsure by about that much, and those from the blank were mostly more negative than the measured ones. This layer's mean shift is negative from the blank and positive from the stack with no layer, so the calculation doesn't show which way it moves a threshold.", "threshold_shift_of_all_cells_V": {"mean": -0.088, "standard_error": 0.086, "cells": 127, "mean_from_the_stack_with_no_layer": 0.173}, "r2SCAN": {"vacuum_step_hafnia_less_silica_eV": -3.099, "slab_gap_eV": 2.994, "highest_filled_state_shares": {"Si": 0.03, "O": 0.96, "Hf": 0.0, "Al": 0.0, "Tm": 0.01}, "lowest_empty_state_shares": {"Si": 0.0, "O": 0.39, "Hf": 0.61, "Al": 0.0, "Tm": 0.0}, "threshold_shift_V": 1.62, "largest_force_left_eV_per_angstrom": 0.088, "dopants": {"Al": {"effective_coordination_number": 4.06, "oxygen_bond_angstrom": 1.775, "share_of_its_oxygens_on_Si": 0.62, "share_of_its_oxygens_on_Hf": 0.23}, "Tm": {"effective_coordination_number": 5.43, "oxygen_bond_angstrom": 2.233, "share_of_its_oxygens_on_Si": 0.62, "share_of_its_oxygens_on_Hf": 0.48}}, "Si_O_Si_bridges": 38, "oxygens_on_one_Si": 20, "O_O_bonds": 0}, "structure_from_the_learned_potentials": {"cell_angstrom": [10.5, 10.5, 29.0], "elements": "Si O Si O O O O O O Si O O Si O O O Si O O O Si O O O Si O O O O O Si O Si Si Si Si Si Si O O O O O Si Si O O O Si O O Si O Si Si O O Si O Si O O O O Si O O O O O Si O O Hf O O O O O O O O Hf Hf O Hf O O Hf O O O O O O O O O Hf Hf Hf Hf Hf Hf Hf O Hf O O O O O Hf Hf Hf Hf O O O Hf O O O Hf O O O Hf O O O O O Hf Hf O O O O Hf O Hf O O Al O Al O O Tm O O Tm O O Tm Al O O Al O O O Tm", "tags": "00101001100001000111111100000101000011100011011011010110011001000110111021122122111211212121211222121211122111121121221122221122221212211212122111111111111111111111", "positions_angstrom": [[4.132, 8.754, 6.055], [2.688, 8.373, 5.354], [9.348, 7.659, 13.162], [7.721, 10.191, 6.417], [8.181, 8.539, 12.452], [3.812, 10.216, 6.663], [1.936, 1.716, 6.174], [5.163, 1.354, 9.884], [3.167, 8.771, 12.498], [5.612, 3.394, 6.767], [0.353, 2.418, 8.264], [10.269, 0.332, 6.77], [8.254, 7.881, 8.591], [9.657, 3.006, 10.357], [8.756, 3.938, 8.026], [3.432, 5.638, 8.474], [9.342, 2.672, 8.857], [2.861, 1.774, 11.126], [1.377, 6.257, 10.093], [9.459, 2.222, 12.82], [3.993, 8.737, 11.121], [4.484, 3.752, 10.721], [7.024, 2.873, 10.699], [0.562, 4.442, 11.96], [0.407, 1.832, 6.725], [3.043, 1.366, 8.443], [9.001, 9.326, 8.574], [4.945, 4.82, 6.344], [0.233, 7.231, 5.675], [6.169, 5.715, 16.594], [9.237, 6.753, 6.114], [3.582, 7.517, 10.134], [8.638, 3.799, 6.399], [2.546, 6.866, 9.099], [3.883, 5.871, 6.919], [1.753, 7.31, 6.201], [0.998, 5.963, 11.629], [9.729, 3.485, 11.886], [3.47, 9.931, 10.168], [9.83, 2.774, 5.898], [2.514, 5.866, 6.023], [5.71, 3.415, 8.372], [2.176, 6.177, 12.769], [3.784, 2.859, 11.897], [7.04, 8.724, 6.197], [0.558, 10.393, 17.83], [8.614, 6.486, 14.087], [8.46, 1.379, 8.379], [5.672, 2.911, 9.901], [8.364, 3.308, 17.94], [4.424, 7.41, 6.943], [6.975, 7.842, 11.484], [5.634, 8.903, 5.393], [4.224, 8.823, 15.803], [9.446, 3.298, 16.637], [9.16, 6.843, 7.736], [8.917, 5.226, 5.686], [3.597, 0.979, 9.895], [7.783, 7.51, 10.087], [3.354, 1.25, 6.875], [6.888, 8.104, 7.719], [6.531, 6.52, 12.252], [7.098, 3.296, 6.102], [4.581, 2.198, 6.363], [8.854, 0.055, 7.529], [5.01, 2.297, 12.813], [8.488, 4.461, 12.255], [1.863, 7.658, 7.82], [6.47, 4.128, 13.926], [5.644, 8.757, 11.274], [5.646, 0.865, 15.2], [8.114, 7.74, 5.451], [9.282, 1.558, 23.592], [7.078, 8.53, 17.947], [8.256, 5.035, 19.997], [6.473, 1.556, 23.642], [9.283, 5.061, 23.59], [8.308, 8.56, 19.845], [1.543, 3.307, 21.831], [4.038, 8.557, 23.593], [5.422, 4.958, 19.794], [0.234, 5.107, 19.264], [4.215, 6.602, 19.51], [0.077, 10.305, 23.219], [2.861, 1.583, 20.009], [6.846, 1.473, 18.463], [4.033, 1.563, 23.588], [6.928, 0.759, 14.178], [7.91, 1.558, 22.119], [3.173, 8.504, 19.685], [4.074, 6.806, 21.633], [2.572, 8.847, 16.092], [9.289, 8.559, 23.593], [0.377, 8.575, 19.629], [0.356, 3.103, 17.503], [4.03, 5.061, 23.594], [6.472, 5.056, 23.644], [4.068, 3.314, 21.633], [1.765, 8.818, 18.01], [5.327, 6.807, 23.219], [9.488, 6.849, 16.019], [2.662, 5.058, 22.117], [9.639, 3.421, 19.593], [9.689, 6.873, 19.506], [6.848, 5.1, 18.325], [6.793, 3.308, 21.83], [0.08, 6.807, 23.215], [8.456, 6.658, 17.903], [6.099, 7.08, 18.968], [8.204, 1.588, 19.993], [0.23, 1.652, 19.694], [9.319, 3.306, 21.636], [4.255, 3.344, 19.466], [1.722, 1.618, 18.305], [7.91, 5.058, 22.119], [4.263, 10.416, 19.589], [9.322, 10.306, 21.635], [1.223, 5.058, 23.64], [4.852, 2.213, 15.441], [9.642, 10.306, 19.495], [1.223, 1.556, 23.646], [6.479, 8.559, 23.645], [6.796, 10.306, 21.827], [5.322, 3.308, 23.217], [8.409, 10.454, 17.945], [6.076, 10.004, 18.975], [6.798, 6.809, 21.832], [5.33, 10.306, 23.217], [1.546, 10.308, 21.831], [4.073, 10.304, 21.636], [8.231, 8.474, 16.181], [9.323, 6.809, 21.633], [0.515, 7.202, 17.436], [2.665, 8.559, 22.119], [2.659, 1.558, 22.12], [2.889, 3.244, 17.935], [3.929, 4.812, 15.062], [1.549, 6.809, 21.825], [5.866, 3.253, 18.091], [0.073, 3.306, 23.219], [3.491, 6.307, 17.58], [7.914, 8.558, 22.12], [1.229, 8.556, 23.642], [4.621, 10.125, 14.96], [2.434, 4.963, 14.069], [5.342, 1.63, 19.844], [4.842, 3.476, 14.263], [4.183, 7.435, 14.927], [9.443, 4.821, 16.136], [8.428, 0.107, 15.621], [2.915, 5.069, 19.974], [5.23, 8.522, 16.998], [7.295, 2.424, 12.712], [1.422, 5.724, 15.31], [3.013, 3.608, 13.123], [2.105, 7.94, 14.029], [7.416, 5.404, 13.212], [3.077, 0.064, 17.988], [6.512, 0.606, 16.586], [4.569, 6.107, 16.081], [10.319, 8.291, 14.348], [10.346, 7.052, 12.041], [9.192, 2.03, 15.756], [1.657, 5.084, 17.476]]}, "structure_after_r2SCAN": {"cell_angstrom": [10.5, 10.5, 29.0], "elements": "Si O Si O O O O O O Si O O Si O O O Si O O O Si O O O Si O O O O O Si O Si Si Si Si Si Si O O O O O Si Si O O O Si O O Si O Si Si O O Si O Si O O O O Si O O O O O Si O O Hf O O O O O O O O Hf Hf O Hf O O Hf O O O O O O O O O Hf Hf Hf Hf Hf Hf Hf O Hf O O O O O Hf Hf Hf Hf O O O Hf O O O Hf O O O Hf O O O O O Hf Hf O O O O Hf O Hf O O Al O Al O O Tm O O Tm O O Tm Al O O Al O O O Tm", "tags": "00101001100001000111111100000101000011100011011011010110011001000110111021122122111211212121211222121211122111121121221122221122221212211212122111111111111111111111", "positions_angstrom": [[4.132, 8.754, 6.055], [2.688, 8.373, 5.354], [9.402, 7.71, 13.114], [7.721, 10.191, 6.417], [8.239, 8.567, 12.387], [3.812, 10.216, 6.663], [1.936, 1.716, 6.174], [5.189, 1.373, 9.895], [3.226, 8.836, 12.487], [5.612, 3.394, 6.767], [0.353, 2.418, 8.264], [10.269, 0.332, 6.77], [8.254, 7.881, 8.591], [9.715, 3.079, 10.337], [8.756, 3.938, 8.026], [3.432, 5.638, 8.474], [9.342, 2.672, 8.857], [2.909, 1.771, 11.136], [1.367, 6.233, 10.064], [9.558, 2.156, 12.748], [4.028, 8.744, 11.097], [4.556, 3.759, 10.738], [7.099, 2.895, 10.636], [0.66, 4.434, 12.014], [0.407, 1.832, 6.725], [3.043, 1.366, 8.443], [9.001, 9.326, 8.574], [4.945, 4.82, 6.344], [0.233, 7.231, 5.675], [6.338, 5.919, 16.501], [9.237, 6.753, 6.114], [3.566, 7.51, 10.157], [8.638, 3.799, 6.399], [2.546, 6.866, 9.099], [3.883, 5.871, 6.919], [1.753, 7.31, 6.201], [1.081, 5.948, 11.612], [9.833, 3.467, 11.882], [3.525, 9.931, 10.134], [9.83, 2.774, 5.898], [2.514, 5.866, 6.023], [5.71, 3.415, 8.372], [2.337, 6.2, 12.652], [3.874, 2.829, 11.884], [7.04, 8.724, 6.197], [0.713, 10.565, 17.709], [8.669, 6.553, 14.052], [8.46, 1.379, 8.379], [5.719, 2.922, 9.885], [8.535, 3.487, 17.845], [4.424, 7.41, 6.943], [7.01, 7.839, 11.459], [5.634, 8.903, 5.393], [4.318, 8.912, 15.716], [9.582, 3.467, 16.523], [9.16, 6.843, 7.736], [8.917, 5.226, 5.686], [3.627, 0.983, 9.88], [7.811, 7.477, 10.082], [3.354, 1.25, 6.875], [6.888, 8.104, 7.719], [6.602, 6.521, 12.251], [7.098, 3.296, 6.102], [4.581, 2.198, 6.363], [8.854, 0.055, 7.529], [5.103, 2.257, 12.79], [8.596, 4.433, 12.322], [1.863, 7.658, 7.82], [6.523, 4.153, 13.895], [5.677, 8.745, 11.255], [5.741, 0.924, 15.143], [8.114, 7.74, 5.451], [9.499, 1.742, 23.46], [7.173, 8.716, 17.842], [8.446, 5.213, 19.88], [6.69, 1.74, 23.511], [9.5, 5.244, 23.458], [8.493, 8.746, 19.72], [1.76, 3.491, 21.699], [4.255, 8.74, 23.462], [5.588, 5.137, 19.665], [0.41, 5.282, 19.12], [4.38, 6.783, 19.371], [0.294, 10.489, 23.087], [3.044, 1.753, 19.875], [7.02, 1.647, 18.329], [4.25, 1.747, 23.456], [7.024, 0.82, 14.124], [8.127, 1.742, 21.988], [3.337, 8.682, 19.589], [4.291, 6.99, 21.502], [2.664, 8.946, 15.985], [9.506, 8.743, 23.461], [0.554, 8.758, 19.522], [0.516, 3.247, 17.334], [4.247, 5.244, 23.462], [6.689, 5.24, 23.512], [4.285, 3.498, 21.502], [1.912, 8.991, 17.91], [5.544, 6.991, 23.087], [9.55, 7.025, 15.937], [2.878, 5.242, 21.986], [9.833, 3.606, 19.464], [9.868, 7.059, 19.363], [7.019, 5.278, 18.22], [7.01, 3.491, 21.698], [0.297, 6.991, 23.083], [8.59, 6.832, 17.809], [6.272, 7.255, 18.891], [8.387, 1.756, 19.866], [0.419, 1.843, 19.568], [9.536, 3.49, 21.504], [4.427, 3.525, 19.32], [1.894, 1.793, 18.17], [8.127, 5.242, 21.987], [4.432, 10.591, 19.447], [9.539, 10.49, 21.503], [1.44, 5.242, 23.509], [4.933, 2.259, 15.415], [9.807, 10.495, 19.353], [1.44, 1.74, 23.515], [6.696, 8.743, 23.513], [7.013, 10.49, 21.695], [5.539, 3.492, 23.085], [8.588, 10.642, 17.801], [6.271, 10.188, 18.924], [7.015, 6.992, 21.701], [5.547, 10.49, 23.086], [1.763, 10.492, 21.699], [4.29, 10.488, 21.504], [8.275, 8.629, 16.083], [9.54, 6.993, 21.501], [0.628, 7.374, 17.337], [2.882, 8.742, 21.988], [2.876, 1.742, 21.988], [3.034, 3.43, 17.823], [4.041, 4.87, 15.039], [1.766, 6.993, 21.693], [6.038, 3.434, 17.957], [0.29, 3.49, 23.088], [3.648, 6.419, 17.471], [8.131, 8.742, 21.989], [1.446, 8.74, 23.51], [4.727, 10.194, 14.856], [2.595, 5.044, 13.976], [5.507, 1.81, 19.688], [4.904, 3.499, 14.213], [4.313, 7.519, 14.861], [9.623, 4.999, 16.061], [8.594, 0.243, 15.478], [3.103, 5.246, 19.873], [5.269, 8.709, 16.984], [7.372, 2.461, 12.65], [1.599, 5.889, 15.17], [3.167, 3.616, 13.142], [2.138, 7.961, 13.966], [7.495, 5.417, 13.204], [3.225, 0.227, 17.858], [6.638, 0.677, 16.513], [4.716, 6.192, 15.981], [10.341, 8.391, 14.309], [10.472, 7.067, 12.088], [9.236, 2.225, 15.639], [1.782, 5.244, 17.299]]}, "notes_on_the_results": {"known_limit": "Where our DFT code holds a lanthanide's 4f shell in the core, it uses pslibrary's PAW files with an added f projector. That projector was set by agreement with VASP, so a repeat in VASP isn't wholly independent. "}, "run_times": ["melt and quench of 2 cells with the learned potential PET-MAD, 64 runs (164 atoms): 3,037 to 5,929 s each on 4 vCPUs (AMD EPYC, Intel Xeon).", "r²SCAN relaxation in our DFT code, 127 runs (164 atoms): 94 to 840 s each on 16 vCPUs (AMD EPYC, Intel Xeon).", "HSE06 single point in our DFT code, 4 runs (164 atoms): 530 to 1,198 s each on 16 vCPUs (AMD EPYC, Intel Xeon)."]}